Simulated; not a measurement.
{"film": "Mo3Si", "face": "Mo₃Si(110)", "precursor": "Mo(N(CH3)2)4", "co_reactants": ["SiH3Cl"], "about": "A calculated cycle of thermal atomic layer deposition (ALD), in growth on one face of the film itself, so it says nothing of nucleation on another material. Its values are calculated, and use a measurement only where they say so. The precursor and the process may never have been tried, and volatility wasn't calculated. * marks an adsorbed species, (g) a gas and (s) a solid. Formulas show which atoms are joined, and no multiple bonds.", "caveat": "In rev-vdW-DF2's tests of this slab with Cl, CO and an adatom, a finer k-mesh than the energies' moved an energy of adsorption by up to 0.008 eV (0.5%), a wider cell (where the site was the same) by 0.005 eV (0.3%), and more held layers by 0.05 eV (3.1%), where the percentages are of those energies' mean size.", "series": ["Thermal ALD on Mo₃Si(110) with SiH3Cl, in which the metal's precursor changes", "Thermal ALD on Mo₃Si(110) from Mo(N(CH3)2)4, in which the co-reactant changes", "Thermal ALD from Mo(N(CH3)2)4 and SiH3Cl, in which the film or its face changes"], "conditions": "Mo(N(CH3)2)4 at 10 Pa for 2 s, then SiH3Cl at 100 Pa for 10 s, each followed by 5 s in vacuum.", "method": {"slab": "The slab was cut from the crystal at rev-vdW-DF2's lattice (a = 4.891 Å), and is 6.7 Å thick, with its lowest 44% of atoms held and Si outermost. In rev-vdW-DF2 it had the lowest surface energy of 15 endings of 5 low-index faces that aren't polar, each in its smallest cell, at chemical potentials midway between those of the film's equilibria with its two neighbouring solids.", "dft": "Plane-wave PAW DFT in our DFT code. Each adsorbed fragment and each step was calculated alone on a slab about 11 to 14 Å wide. Learned potentials proposed poses and paths, and rev-vdW-DF2 gave the structures and the adsorbates' harmonic vibrations. r²SCAN+rVV10, optB88-vdW and RPBE are single points on those. optB88-vdW is close kin to rev-vdW-DF2, so their agreement shows little. RPBE has no dispersion, and can leave a molecule unbound on those structures, which acts as a false barrier to its landing, so its kinetics means little for bulky precursors.", "network": "The steps were listed by rule: the loss of each ligand, the scissions of small fragments, chosen transfers of H and of ligands, and the ways to volatile products. A step outside that list may be faster. A metal complex or silane that any of our cycles doses is taken only in the pose in which it lands, even where a step makes it on the face. Some have a form that is lower by 0.2 to about 2 eV, so such a step can be far too slow. A larger ligand breaks down only by the one or two routes that a rough search with the learned potential PET-MAD found easiest, and takes H in one order. That choice matters: for one Ru precursor, adding other cycles' carbon fragments cut the growth 7 to 600 times, and the precursor's own deposition thousands of times.", "rates": "Harmonic transition-state theory, on the adsorbates' own modes less a saddle's lowest, with those under 50 cm⁻¹ raised to that, and ideal gases with their full entropy. There's no tunnelling, and equivalent paths count once. Diffusion and a molecule's landing in its adsorbed state are assumed to have no barrier. An atom joins or leaves a solid, with no barrier, as a bare adatom. On a flat face a lone one usually lies well above the solid, so the last ligand may leave more easily at a real step or island. A metal atom can also do so with one of the face's O, as at a kink, and in a further run with one halogen. Either can give etching, which may or may not be real. Where DFT's layers of a compound film's own elements, or of Al or Zn, gather into islands, atoms also pass straight between those and the solids, which can speed etching as well as growth, though a step's values are a lone adatom's. Other atoms first have to leave theirs.", "simulation": "Our own mean-field rate equations, with 15 sites a nm² and nothing fitted to measurements, ran from the clean face for up to 100 cycles. Residues can go on building up for thousands, so even a growth that isn't marked as still changing may later fall, or stop. By-products never return, one with a metal, Si or B but no C or H leaves no faster than its vapour pressure in that functional allows (where it isn't also a reactant, and the calculated solids and 100 Pa of O2 can make it up; RPBE's is often many powers of ten above the others', and can give false etching), and the face keeps its structure. In a cycle, residues stay on top and block the face, and a solid that their chemical potentials favour is only noted. The precursor was also run by itself, on the steps that all its cycles on this face share, and once more with its metal's carbides, nitrides, oxides and phosphides free to grow and one atomic layer of the film within reach. Any carbon of its own can also become graphite, with no barrier, in a third such run, and in no other. In those three its own O, and its N except on a nitride, are crowded as its other fragments are. No other solid has a surface of its own, so the model can miss the growth of an oxide that ends a real window. The cycles ended sooner only where they repeated exactly, or were very slow to integrate. Any others are marked as still changing if their deposit varied by over 5% plus 0.005 atoms a nm² in the last 30, unless they swing. A swing's mean can depend on the time steps. The metal and each calculated compound of the film's two elements can grow, with no barrier to nucleation or to mixing, though a bare metal atom reaches a compound only through its pure solid, and one atomic layer of the earlier film can react in each cycle, or in the whole of a reactant's run by itself. Many windows rest on that depth. Si or B that nothing takes up stays adsorbed, so its dose limits itself by assumption. Bare foreign adatoms that are under 1e-20 a site name no solid, unless the face also holds islands of them, or bare carbon chains.", "crowding": "A fragment's binding weakens as in DFT's layers of it, or of one with the same two or more atoms other than H, and steeply beyond the densest, which a small cell can make too sharp for a large ligand. Any other, and NH3, is raised by the layer's spreading pressure times its van der Waals footprint, and if it's volatile by at most its binding. Any attraction in DFT's layers is left out, unless single atoms gather into islands. A gas with a calculated vapour pressure counts as volatile above 1e-4 Pa, a sharp switch that can itself start or stop the growth. Only this cycle's own layers lend their curves, so another cycle on this face may crowd the same fragment differently. A molecule that may lie on top of the layer takes almost no room, so one that evaporates slowly can pile up past a layer. A metal complex's saddle is raised as its reactants are, and any other by the mean of its two sides. There are no hydrogen bonds between unlike species, so NH3 and H2O are hindered too much. In 5678 of our rev-vdW-DF2 calculations of a fragment or a saddle in a layer of another, made after this rule was chosen, the mean rise was 0.52 eV, and 0.80 eV by this rule, whose mean error was 0.50 eV (77% of the rises' mean size). 40% of those layers were of O, CO, Cl or F, and 75% on pure metals. A full layer can jam, since a step's products need their whole size in it, which can give a false lack of growth. Growth can be very sensitive to those sizes: making one residue 7% smaller cut one cycle's a hundredfold, and giving fragments that differ only in H their own sizes, in place of one, moved some onsets by over 200 K, in several functionals alike. The model also assumes that H crowds only H, that bare metal atoms crowd only each other, that a co-reactant's own O, N, halogen, Si, B, Al or Zn species crowd only each other (but for O beside a halide or oxide precursor), and that all the rest crowd each other. In DFT's layers those groups do crowd each other. The assumption stands in for a real layer's defects and for reactions on top of it, so the groups' amounts can add up to more than a real face holds. One further run has a single group. Where a layer was calculated in two cells, and its lone fragment binds more strongly in the wider one than in the narrower, that gain is left out, as is any smaller repulsion."}, "checks_against_measurements": ["This model missed our pass mark against published processes (70% of each outcome right, and temperatures within 50 K, better than guessing their median and 75% in order). So did an earlier version, whose cases guided its changes. It ran at its own doses, on flat faces, and is fitted to no case, but wasn't built blind to any. Growth counted, self-limited or not, at any temperature that the paper tried, unless one foreign solid stayed favoured. The figures are rev-vdW-DF2's. Its new cases are too few for a pass. Of 6 processes that grew the metal, it grew it in 3, but all of those are just old cases with one more dose. In 6 that grew an oxide or a nitride, it grew no metal, but nothing else either. For 7 precursors, its temperatures of decomposition were a mean 219 K from the published ones (42% of the absolute temperature; +162 K with its sign), or 120 K (23%; +40 K) if their carbon can become graphite, against 85 K for guessing their median. Many of the published ones are only upper bounds, and one is disputed. On the old cases, which are no test of the changes, it grew the metal in 19 of the 24 that did (RPBE in 4, and rev-vdW-DF2 in 2 if every adsorbate crowds every other), and wrongly in 3 of the 11 that didn't. It was off by 78 K (16%; +58 K) in 18 lowest reported temperatures of growth, against 47 K for guessing, and by 267 K (50%; +255 K) in 8 of decomposition, or 126 K (24%; +37 K) with graphite, against 86 K. Temperatures outside 50 to 650 °C count as those ends, and without graphite 9 of the 15 precursors didn't decompose below 650 °C. Most of the processes that grew the metal burn the ligands of Ru, Rh or Ir, and none confirms the model's growth from a chloride, or of a silicide or an aluminide.", "Against the tabulated enthalpies of 26 whole reactions of 12 precursors (halides, carbonyls and RuO₄), for each molecule of precursor, the mean absolute error was 1.57 eV (47% of the mean size) in rev-vdW-DF2, 1.59 (47%) in r²SCAN+rVV10, 1.94 (57%) in optB88-vdW and 1.76 (52%) in RPBE. Every one was too far uphill in every method, so the methods' spread doesn't show this error. VASP repeated three of them in all but RPBE, and was a further 0.05 to 0.36 eV uphill (2% to 13% of the error). In rev-vdW-DF2, 93 differences between them of over 0.3 eV (5.1 on average) were 15% off, and 95% had the right sign. So rev-vdW-DF2 missed our pass mark (0.5 eV and 15%). For 3 that burn two precursors' ligands, the mean absolute error was 5.53 eV (8.9% of the mean size) in rev-vdW-DF2, 4.46 (7.1%) in r²SCAN+rVV10, 5.67 (9.1%) in optB88-vdW and 4.88 (7.8%) in RPBE. So rev-vdW-DF2 missed our pass mark (the same).", "Against 15 barriers of small molecules on Ru, Rh, Ir and NiAl, derived from measurements (three are those of functionals that match molecular beams, one of them RPBE), the mean absolute error was 0.41 eV (46% of the mean size) in rev-vdW-DF2, 0.50 (55%) in r²SCAN+rVV10, 0.35 (39%) in optB88-vdW and 0.16 (18%) in RPBE. On average rev-vdW-DF2 put the 7 from the gas 0.56 eV (77%) too low, the 5 splittings on the surface 0.29 eV (31%) too low and the 3 recombinations 0.28 eV (22%) too high. In rev-vdW-DF2, 29 differences between them of over 0.2 eV (0.87 on average) were 58% off, and 86% had the right sign. So rev-vdW-DF2 missed our pass mark (0.2 eV and 25%, with differences under 50% off and 85% right in sign). RPBE met it. Trends between faces are barely tested. No measured case had a halogen, a precursor or a large ligand, or was on Mo or a silicide.", "Against 9 binding energies of H, O and small molecules on Ru, Rh and Ir, derived from measurements, the mean absolute error was 0.33 eV (29% of the mean size) in rev-vdW-DF2, 0.49 (43%) in r²SCAN+rVV10, 0.33 (29%) in optB88-vdW and 0.29 (25%) in RPBE. In rev-vdW-DF2, all of them were too strong. RPBE's error is mostly that of NH₃ and two alkanes, which it binds too weakly or not at all. In rev-vdW-DF2, 7 differences between them of over 0.2 eV (0.61 on average) were 25% off, and 100% had the right sign. So rev-vdW-DF2 missed our pass mark (0.2 eV and 25%, with differences under 50% off and 85% right in sign). Trends between faces are barely tested. No measured case had a halogen, a precursor or a large ligand, or was on Mo or a compound."], "this_network": {"fragments": 76, "steps": {"with a saddle": 114, "with no saddle on their lowest proposed path": 2, "with an estimated top": 2, "dropped, since a fragment of theirs falls apart by itself": 1}, "layers": 18}, "how_steps_are_given": "Each functional's list is the reaction energy and the barrier (electronic, in eV), and log10 of the rate constant per second at 200, 300 and 400 °C. All are for the bare face, and count from reactants that lie apart, so crowding changes them. A rate is the constant times each reactant's coverage, and a landing's is for one site at its dose's pressure. The bonds and the prefactor are rev-vdW-DF2's, and the prefactor goes with the electronic barrier at 300 °C. The lists of fastest steps rank only scissions, chosen transfers and desorption, and not additions or most other reverse steps, which may be faster.", "cycle": {"simulation": "rev-vdW-DF2's at 150 °C", "outcome": "unlimited growth, off the film's composition, with solid Si3N4 favoured", "its last cycle's balance for each Mo atom, to two figures, without traces but with side reactions, which an endless supply of gas can make huge": "Mo(N(CH3)2)4(g) + 4 SiH3Cl(g) → MoSi2(s) + 4 CH3NCH2(g) + 2 SiCl2(g) + 8 H2(g)", "route": "One closed route along that cycle's net flows, for one unit of MoSi2. Others run beside it, so its net reaction needn't be the balance.", "net": {"reaction": "Mo(N(CH3)2)4(g) + 4 SiH3Cl(g) → MoSi2(s) + 4 CH3NCH2(g) + 2 SiCl2(g) + 8 H2(g)", "electronic energy, and free energy at 200, 300 and 400 °C with each gas at 1 bar, in eV": {"rev-vdW-DF2": [4.04, -2.53, -3.7, -4.88], "r²SCAN+rVV10": [5.21, -1.36, -2.53, -3.71], "optB88-vdW": [4.63, -1.94, -3.11, -4.29], "RPBE": [3.51, -3.07, -4.24, -5.42]}, "agreement": "The functionals agree on the sign at 300 °C, where they differ by up to 1.71 eV, or 50% of its mean size.", "by_other_methods": {"about": "Enthalpy at 298 K, partly from measurement. The gases and the solid's free atoms are in each method, in Gaussians, with rev-vdW-DF2's vibrations. The atoms condense by their elements' measured enthalpies of sublimation (CRC Handbook, 2000), and a compound forms from its elements in rev-vdW-DF2. It has no spin–orbit coupling, whose lowering of a heavy atom would put deposition further downhill. No rate or simulation uses it. Against the tabulated enthalpies of 12 reductions of gaseous halides and oxides by H₂, the mean absolute error was 0.46 eV (20% of the mean size) in ωB97M-V, 0.55 (23%) in ωB97M(2) and 0.35 (15%) in CCSD(T). So ωB97M-V missed our pass mark (0.5 eV and 15%). On the 26 reactions by which the slabs' methods were checked, the mean absolute error was 0.72 eV (21% of the mean size) in ωB97M-V, 0.85 (25%) in ωB97M(2) and 0.32 (9.4%) in CCSD(T). On the 3 that burn ligands, the mean absolute error was 1.68 eV (2.7% of the mean size) in ωB97M-V, 1.68 (2.7%) in ωB97M(2) and 0.32 (2.1%) in CCSD(T) (on the 1 that gave a value). No scored case had Rh or Ir.", "enthalpy_at_25_°C_eV": {"CCSD(T)": 2.92, "ωB97M-V": 2.92, "ωB97M(2)": 3.44}}}, "doses": [{"dose": "Mo(N(CH3)2)4", "sum": "Mo(N(CH3)2)4(g) + 2 Si* → MoSi2(s) + 4 CH3NCH2(g) + 2 H2(g)", "steps": [{"step": "Mo(N(CH3)2)4(g) → Mo(N(CH3)2)4*", "rev-vdW-DF2": [-1.25, 0.0, 3.7, 3.6, 3.6], "r²SCAN+rVV10": [-1.39, 0.0, 3.7, 3.6, 3.6], "optB88-vdW": [-1.39, 0.0, 3.7, 3.6, 3.6], "RPBE": [-0.08, 0.0, -1.2, -1.0, -0.9]}, {"step": "Mo(N(CH3)2)4* → Mo(CH3NCH2)(N(CH3)2)3* + H*", "rev-vdW-DF2": [-1.82, 0.0, 13.0, 13.1, 13.1], "r²SCAN+rVV10": [-1.84, 0.0, 13.0, 13.1, 12.3], "optB88-vdW": [-1.57, 0.0, 12.7, 11.8, 11.3], "RPBE": [0.13, 1.44, -6.3, -3.8, -2.0], "bonds_at_the_saddle": "C–H 1.47 Å", "log10_prefactor": 13.1}, {"step": "Mo(CH3NCH2)(N(CH3)2)3* → Mo(N(CH3)2)3* + CH3NCH2*", "rev-vdW-DF2": [-1.02, 0.27, 9.9, 10.5, 10.9], "r²SCAN+rVV10": [-0.93, 0.32, 9.4, 10.1, 10.5], "optB88-vdW": [-1.07, 0.23, 10.4, 10.9, 11.2], "RPBE": [-1.14, 0.06, 12.1, 12.3, 12.4], "bonds_at_the_saddle": "Mo–C 3.26 Å", "log10_prefactor": 12.9}, {"step": "Mo(N(CH3)2)3* → Mo(N(CH3)2)2* + N(CH3)2*", "rev-vdW-DF2": [-0.46, 0.42, 8.9, 9.7, 10.2], "r²SCAN+rVV10": [-0.5, 0.33, 9.8, 10.5, 10.9], "optB88-vdW": [-0.3, 0.5, 8.0, 9.0, 9.6], "RPBE": [-0.39, 0.3, 10.1, 10.7, 11.1], "bonds_at_the_saddle": "Mo–N 3.03 Å", "log10_prefactor": 13.3}, {"step": "Mo(N(CH3)2)2* → Mo(CH3NCH2)(N(CH3)2)* + H*", "rev-vdW-DF2": [0.15, 0.99, 4.3, 5.9, 7.0], "r²SCAN+rVV10": [0.16, 1.01, 4.1, 5.7, 6.9], "optB88-vdW": [0.22, 1.05, 3.6, 5.3, 6.5], "RPBE": [0.27, 0.79, 6.3, 7.6, 8.5], "bonds_at_the_saddle": "C–H 1.68 Å", "log10_prefactor": 14.6}, {"step": "Mo(CH3NCH2)(N(CH3)2)* → Mo(N(CH3)2)* + CH3NCH2*", "rev-vdW-DF2": [0.55, 1.2, 1.9, 4.0, 5.5], "r²SCAN+rVV10": [0.63, 1.23, 1.5, 3.7, 5.3], "optB88-vdW": [0.56, 1.17, 2.1, 4.2, 5.7], "RPBE": [0.55, 0.97, 4.3, 6.1, 7.3], "bonds_at_the_saddle": "Mo–N 3.11 Å", "log10_prefactor": 14.5}, {"step": "Mo(N(CH3)2)* → Mo(CH3NCH2)* + H*", "rev-vdW-DF2": [0.37, 0.87, 6.3, 7.6, 8.6], "r²SCAN+rVV10": [0.39, 0.9, 5.9, 7.3, 8.3], "optB88-vdW": [0.46, 0.92, 5.7, 7.2, 8.2], "RPBE": [0.49, 0.63, 8.6, 9.4, 9.9], "bonds_at_the_saddle": "C–H 1.70 Å", "log10_prefactor": 15.3}, {"step": "Mo(CH3NCH2)* → Mo* + CH3NCH2*", "rev-vdW-DF2": [0.45, 1.09, 1.5, 3.4, 4.8], "r²SCAN+rVV10": [0.52, 1.17, 0.5, 2.7, 4.2], "optB88-vdW": [0.45, 1.05, 1.8, 3.7, 5.1], "RPBE": [0.58, 1.16, 0.6, 2.8, 4.2], "bonds_at_the_saddle": "Mo–N 2.86 Å", "log10_prefactor": 13.0}, {"step": "N(CH3)2* → CH3NCH2* + H*", "rev-vdW-DF2": [0.37, 0.94, 4.1, 5.6, 6.6], "r²SCAN+rVV10": [0.41, 1.01, 3.3, 5.0, 6.1], "optB88-vdW": [0.44, 1.02, 3.2, 4.9, 6.1], "RPBE": [0.55, 1.06, 2.8, 4.6, 5.8], "bonds_at_the_saddle": "C–H 1.56 Å", "log10_prefactor": 13.9}, {"step": "CH3NCH2* → CH3NCH2(g)", "times": "4", "rev-vdW-DF2": [1.68, 1.68, 1.1, 4.0, 6.1], "r²SCAN+rVV10": [1.74, 1.74, 0.4, 3.5, 5.6], "optB88-vdW": [1.66, 1.66, 1.2, 4.1, 6.2], "RPBE": [0.68, 0.68, 11.7, 12.8, 13.1], "log10_prefactor": 18.8}, {"step": "2 H* → H2*", "times": "2", "rev-vdW-DF2": [-0.2, 0.04, 13.0, 13.1, 13.1], "r²SCAN+rVV10": [-0.16, 0.1, 13.0, 13.1, 13.1], "optB88-vdW": [-0.27, 0.0, 13.0, 13.1, 13.1], "RPBE": [-0.3, 0.0, 13.0, 13.1, 13.1], "bonds_at_the_saddle": "H–H 1.39 Å", "log10_prefactor": 13.4}, {"step": "H2* → H2(g)", "times": "2", "rev-vdW-DF2": [0.38, 0.38, 11.6, 12.2, 12.5], "r²SCAN+rVV10": [0.45, 0.45, 10.9, 11.5, 12.0], "optB88-vdW": [0.32, 0.32, 12.2, 12.6, 12.9], "RPBE": [0.16, 0.16, 13.0, 13.1, 13.1], "log10_prefactor": 15.5}, {"step": "Mo* → Mo(s)", "reaction_energy_eV": {"rev-vdW-DF2": -1.19, "r²SCAN+rVV10": -1.27, "optB88-vdW": -1.19, "RPBE": -1.09}}, {"step": "1/2 Mo(s) + Si* → 1/2 MoSi2(s)", "times": "2", "reaction_energy_eV": {"rev-vdW-DF2": -0.33, "r²SCAN+rVV10": -0.4, "optB88-vdW": -0.3, "RPBE": -0.4}}]}, {"dose": "SiH3Cl", "sum": "4 SiH3Cl(g) → 2 SiCl2(g) + 6 H2(g) + 2 Si*", "steps": [{"step": "SiH3Cl(g) → SiH3Cl*", "times": "4", "rev-vdW-DF2": [-1.57, 0.0, 5.0, 5.0, 4.9], "r²SCAN+rVV10": [-1.69, 0.0, 5.0, 5.0, 4.9], "optB88-vdW": [-1.43, 0.0, 5.0, 5.0, 4.9], "RPBE": [-0.9, 0.0, 5.0, 5.0, 4.9]}, {"step": "SiH3Cl* → SiH2Cl* + H*", "times": "4", "rev-vdW-DF2": [0.25, 0.25, 10.6, 11.1, 11.5], "r²SCAN+rVV10": [0.32, 0.32, 9.9, 10.6, 11.0], "optB88-vdW": [0.27, 0.27, 10.5, 11.0, 11.4], "RPBE": [0.29, 0.29, 10.2, 10.8, 11.2], "bonds_at_the_saddle": "Si–H 2.34 Å", "log10_prefactor": 13.4}, {"step": "SiH2Cl* → SiHCl* + H*", "times": "4", "rev-vdW-DF2": [0.09, 0.12, 12.2, 12.3, 12.5], "r²SCAN+rVV10": [0.01, 0.02, 13.0, 13.1, 13.1], "optB88-vdW": [0.2, 0.22, 11.0, 11.4, 11.7], "RPBE": [0.14, 0.14, 11.6, 11.9, 12.1], "bonds_at_the_saddle": "Si–H 2.25 Å", "log10_prefactor": 13.4}, {"step": "SiHCl* → SiCl* + H*", "times": "4", "rev-vdW-DF2": [0.21, 0.21, 10.8, 11.3, 11.6], "r²SCAN+rVV10": [0.2, 0.2, 11.0, 11.4, 11.7], "optB88-vdW": [0.26, 0.26, 10.3, 10.8, 11.2], "RPBE": [0.26, 0.26, 10.3, 10.8, 11.2], "bonds_at_the_saddle": "Si–H 2.40 Å", "log10_prefactor": 13.1}, {"step": "SiCl* → Cl* + Si*", "times": "2", "rev-vdW-DF2": [-0.14, 0.24, 10.0, 10.4, 10.7], "r²SCAN+rVV10": [-0.07, 0.36, 8.7, 9.3, 9.8], "optB88-vdW": [-0.07, 0.27, 9.6, 10.1, 10.5], "RPBE": [0.12, 0.39, 8.4, 9.1, 9.6], "bonds_at_the_saddle": "Si–Cl 2.30 Å", "log10_prefactor": 12.5}, {"step": "SiCl* + Cl* → SiCl2*", "times": "2", "rev-vdW-DF2": [-0.01, 0.41, 8.0, 8.8, 9.3], "r²SCAN+rVV10": [0.02, 0.48, 7.3, 8.2, 8.8], "optB88-vdW": [-0.05, 0.39, 8.2, 9.0, 9.5], "RPBE": [0.03, 0.33, 8.8, 9.5, 9.9], "bonds_at_the_saddle": "Cl–Si 2.25 Å", "log10_prefactor": 12.4}, {"step": "SiCl2* → SiCl2(g)", "times": "2", "rev-vdW-DF2": [2.38, 2.38, -7.2, -3.0, -0.1], "r²SCAN+rVV10": [2.67, 2.67, -10.4, -5.6, -2.3], "optB88-vdW": [2.33, 2.33, -6.7, -2.6, 0.3], "RPBE": [1.65, 1.65, 0.5, 3.3, 5.3], "log10_prefactor": 17.9}, {"step": "2 H* → H2*", "times": "6", "values": "as above"}, {"step": "H2* → H2(g)", "times": "6", "values": "as above"}]}]}, "competing_reactions": {"fastest_steps_of_each_reactant_and_ligand": {"Mo(N(CH3)2)4*": [{"step": "Mo(N(CH3)2)4* → Mo(CH3NCH2)(N(CH3)2)3* + H*", "values": "as above"}, {"step": "Mo(N(CH3)2)4* → Mo(N(CH3)2)3* + N(CH3)2*", "note": "Its lowest proposed path had no saddle. Any further barrier is the height of a pose on that path over the lowest one.", "rev-vdW-DF2": [-3.2, 0.24, 10.7, 11.2, 11.6], "r²SCAN+rVV10": [-3.18, 0.24, 10.7, 11.3, 11.6], "optB88-vdW": [-3.08, 0.24, 10.7, 11.2, 11.6], "RPBE": [-1.55, 0.52, 7.7, 8.7, 9.5], "log10_prefactor": 13.3}, {"step": "Mo(N(CH3)2)4* → Mo(N(CH3)2)4(g)", "rev-vdW-DF2": [1.25, 1.25, 5.4, 7.5, 8.9], "r²SCAN+rVV10": [1.39, 1.39, 3.9, 6.3, 7.9], "optB88-vdW": [1.39, 1.39, 3.9, 6.2, 7.9], "RPBE": [0.08, 0.08, 13.0, 13.1, 13.1], "log10_prefactor": 18.5}], "SiH3Cl*": [{"step": "SiH3Cl* → SiH2Cl* + H*", "values": "as above"}, {"step": "SiH3Cl* → SiH3* + Cl*", "rev-vdW-DF2": [0.08, 0.22, 10.4, 10.8, 11.0], "r²SCAN+rVV10": [0.09, 0.23, 10.2, 10.6, 10.9], "optB88-vdW": [0.13, 0.24, 10.1, 10.6, 10.9], "RPBE": [0.23, 0.29, 9.6, 10.1, 10.5], "bonds_at_the_saddle": "Si–Cl 2.63 Å", "log10_prefactor": 12.7}, {"step": "SiH3Cl* → SiH3Cl(g)", "rev-vdW-DF2": [1.57, 1.57, 0.6, 3.4, 5.3], "r²SCAN+rVV10": [1.69, 1.69, -0.7, 2.4, 4.5], "optB88-vdW": [1.43, 1.43, 2.0, 4.6, 6.4], "RPBE": [0.9, 0.9, 7.8, 9.3, 10.4], "log10_prefactor": 17.2}], "N(CH3)2*": [{"step": "N(CH3)2* → CH3NCH2* + H*", "values": "as above"}]}, "the_precursor_alone": {"about": "One dose and purge of the precursor on the clean face at 400 °C, in rev-vdW-DF2's simulation.", "gases_given_off_less_taken_up_per_nm2": {"CH3NCH2(g)": 99, "H2(g)": 81, "Mo(N(CH3)2)4(g)": -28, "HCN(g)": 12, "N2(g)": 0.17}, "left_on_each_nm2": {"C2*": 6.5, "C*": 0.072}, "one_of_its_routes": "Mo(N(CH3)2)4(g) → Mo(s) + 4 CH3NCH2(g) + 2 H2(g)", "steps": [{"step": "Mo(N(CH3)2)4(g) → Mo(N(CH3)2)4*", "values": "as above"}, {"step": "Mo(N(CH3)2)4* → Mo(CH3NCH2)(N(CH3)2)3* + H*", "values": "as above"}, {"step": "Mo(CH3NCH2)(N(CH3)2)3* → Mo(N(CH3)2)3* + CH3NCH2*", "values": "as above"}, {"step": "Mo(N(CH3)2)3* → Mo(N(CH3)2)2* + N(CH3)2*", "values": "as above"}, {"step": "Mo(N(CH3)2)2* → Mo(N(CH3)2)* + N(CH3)2*", "rev-vdW-DF2": [0.33, 0.72, 7.1, 8.4, 9.4], "r²SCAN+rVV10": [0.38, 0.77, 6.5, 7.9, 8.9], "optB88-vdW": [0.34, 0.66, 7.8, 9.0, 9.8], "RPBE": [0.28, 0.3, 10.1, 10.7, 11.2], "bonds_at_the_saddle": "Mo–N 3.13 Å", "log10_prefactor": 14.7}, {"step": "Mo(N(CH3)2)* → Mo(CH3NCH2)* + H*", "values": "as above"}, {"step": "Mo(CH3NCH2)* → Mo* + CH3NCH2*", "values": "as above"}, {"step": "N(CH3)2* → CH3NCH2* + H*", "times": "2", "values": "as above"}, {"step": "CH3NCH2* → CH3NCH2(g)", "times": "4", "values": "as above"}, {"step": "2 H* → H2*", "times": "2", "values": "as above"}, {"step": "H2* → H2(g)", "times": "2", "values": "as above"}, {"step": "Mo* → Mo(s)", "values": "as above"}]}, "by_thermodynamics": {"about": "Each reactant's most favourable overall reaction by itself or with the film, whatever its rate, among the calculated solids and this network's gases, by rev-vdW-DF2's free energy at 300 °C.", "Mo(N(CH3)2)4": {"reaction": "15/2 Mo3Si(s) + Mo(N(CH3)2)4(g) → 3/2 Mo5Si3(s) + Si3N4(s) + 8 Mo2C(s) + 12 H2(g)", "electronic energy, and free energy at 200, 300 and 400 °C with each gas at 1 bar, in eV": {"rev-vdW-DF2": [-5.75, -14.14, -15.34, -16.57], "r²SCAN+rVV10": [-4.56, -12.96, -14.15, -15.38], "optB88-vdW": [-6.26, -14.66, -15.85, -17.08], "RPBE": [-2.05, -10.44, -11.64, -12.87]}, "agreement": "The functionals agree on the sign at 300 °C, where they differ by up to 4.21 eV, or 30% of its mean size."}, "SiH3Cl": {"reaction": "15/16 Mo3Si(s) + SiH3Cl(g) → 9/16 Mo5Si3(s) + 1/4 SiCl4(g) + 3/2 H2(g)", "electronic energy, and free energy at 200, 300 and 400 °C with each gas at 1 bar, in eV": {"rev-vdW-DF2": [-0.74, -1.08, -1.14, -1.2], "r²SCAN+rVV10": [-0.75, -1.09, -1.15, -1.21], "optB88-vdW": [-0.6, -0.94, -1.0, -1.06], "RPBE": [-0.57, -0.91, -0.97, -1.04]}, "agreement": "The functionals agree on the sign at 300 °C, where they differ by up to 0.18 eV, or 17% of its mean size."}}, "decomposition_in_the_gas": {"method": "Single points in Gaussian bases in our DFT code, on PBE0-D3(BJ) structures, for the single steps that a search with the learned potential OrbMol-v2 found likeliest. Saddles have transition-state theory's rates, and bonds that break without one a ceiling, from rejoining at every collision. The rates are for 10 Pa of the vapour in 100 Pa of N2, and are forward ones alone, so less is lost where the products rejoin. Surfaces, chains and routes of several steps aren't counted, and can be far faster. Against 5 measured rates of silanes' and aluminium alkyls' eliminations at high pressure, the rates were off by a mean factor of 18.1 in ωB97M-V, 19.8 in PBE0-D3(BJ) and 86.0 in r²SCAN-D4. As free-energy barriers, in ωB97M-V, 8 differences between them of over 0.2 eV (0.68 on average) were 29% off, and 100% had the right sign. So ωB97M-V missed our pass mark (tenfold, with differences under 50% off and 85% right in sign). No transition metal's rate was checked, nor the slowing at low pressure. These rates aren't in the simulation.", "Mo(N(CH3)2)4": {"fastest_at_400_°C": "Mo(N(CH3)2)4 → Mo(N(CH3)2)3(CH3N) + CH3", "log10 of a ceiling on the calculated channels' forward rate per second at 200, 300 and 400 °C": {"ωB97M-V": [-1.0, 2.5, 5.1], "PBE0-D3(BJ)": [0.7, 4.1, 6.2], "r²SCAN-D4": [4.8, 6.6, 6.8], "ωB97M(2)": [0.7, 4.1, 6.2]}}, "SiH3Cl": {"fastest_at_400_°C": "SiH3Cl → SiHCl + H2", "log10 of the calculated channels' forward rate per second at 200, 300 and 400 °C": {"ωB97M-V": [-16.1, -11.2, -7.7], "PBE0-D3(BJ)": [-14.9, -10.2, -6.9], "r²SCAN-D4": [-14.4, -9.8, -6.6], "ωB97M(2)": [-17.2, -12.1, -8.5], "CCSD(T)": [-16.5, -11.5, -8.0]}}}}, "simulated_growth": {"about": "Simulated every 25 °C. Growth is the metal's atoms a nm² in the last cycle, and counts from 0.15. It's unlimited, as in chemical vapour deposition, if it's over 30 or if a dose of the precursor by itself still deposits over a quarter as much after 200 to 1,900 s of it, on the shared steps, which lack any traps or routes that this cycle's add. That deposit may then still be changing, by tenfold or more. What one reactant deposits otherwise is named at about that share, and etching is a net loss of the metal. Such rates assume an endless supply of gas. Self-limited growth needn't be saturated, since the cycle may clear the residues that stop a reactant by itself. A window is where growth is self-limited, the metal's share of the deposit is within 9 at.% of the film's, the precursor doesn't go on depositing with its residues, and no foreign solid is named. One is named only if it's favoured at the end of every dose (in unlimited growth, of the precursor's), among the elements and the incomplete set of compounds, nearly all binary, that were calculated. The face also has to hold over one atom a nm² of each of its foreign elements, even if only in whole ligands, so a solid may be favoured within a window too. Of several, the one that gains most for each of its atoms is named, though another may be more stable. Wherever growth passed those tests as self-limited, up to five cycles were also run with the precursor's dose 100 times as long, and likewise with that of any co-reactant with Al or Zn. The precursor's part of a deposit is its metal, and that co-reactant's is all the rest. Unless that part was then under 4.5 atoms a nm², or under 7.5 times the usual growth, whole runs followed with the dose 10 and 100 times as long, and one that swings gives its mean. A rise from one length to the next is steep if each usual dose's length adds over 0.15 atoms a nm², and over a quarter of the usual growth. Growth doesn't count as self-limited where that part passes 45 atoms a nm² (80 for the precursor on a metal, with a co-reactant of Si or B, or with one of Al or Zn where the precursor alone deposits under 0.15) with or after a steep rise, even if it then levels off. Where the hundredfold dose gave under 45, but over 13.5 and over 22.5 times the usual growth, a dose 1,000 times as long was run too, which counts only if its own rise is steep. All those runs start from the clean face, which a longer dose can poison sooner, so a rise can be missed. The amounts are given up to 400 °C, and not for the further runs. All four functionals put every checked deposition from a halide, a carbonyl or RuO4 too far uphill, by about half of its enthalpy's mean size, so a lack of growth, or etching, may be false even where they agree.", "doubt": "Any metal from the precursor by itself grows at this compound face's rates, though it would soon cover the face, so such growth may be false. The precursor's carbon has no sink in the model's main runs, so any that stays shuts the face, and limits the growth by assumption. A lack of deposition by the precursor alone, or a window's upper end, is therefore no sign that it's stable. In the other limit, if its carbon can also become graphite with no barrier, which may be too easy, the precursor alone first goes on depositing at 100 °C in rev-vdW-DF2. Only bare C atoms and chains become graphite, so any other fragments can jam the face, and delay that by over 100 K. ", "rev-vdW-DF2": {"outcomes": {"50 to 100 °C": "no growth of Mo3Si, with solid Si3N4 favoured", "125 °C": "no growth of Mo3Si, with solid Si3N4 favoured; the precursor by itself deposits more if its residues can form Mo2N", "150 to 175 °C": "unlimited growth, off the film's composition, with solid Si3N4 favoured", "200 °C": "unlimited growth, off the film's composition, with solid C favoured", "225 to 275 °C": "unlimited growth, off the film's composition, with solid C favoured; the precursor by itself deposits more if its residues can form MoC", "300 to 375 °C": "unlimited growth, off the film's composition, with solid C favoured; the precursor by itself deposits more if its residues can form Mo2C", "400 to 475 °C": "unlimited growth, off the film's composition, with solid C favoured; the precursor by itself deposits more if its residues can form MoC", "500 to 650 °C": "unlimited growth, off the film's composition, with solid SiC favoured; the precursor by itself deposits more if its residues can form MoC"}, "°C": [100, 150, 200, 250, 300, 350, 400], "Mo in a cycle": [0.13, 0.32, 1.2, 1.8, 1.5, 1.8, 2.4], "Si in a cycle": [0.26, 0.64, 2.4, 3.6, 3.0, 3.6, 4.9], "Mo from the precursor alone, with no sink for its carbon": [0.11, 0.32, 0.59, 0.82, 0.97, 1.3, 1.7], "the same if its residues can form solids": [0.12, 0.37, 0.66, 3.1, 12, 38, 140], "Mo from the precursor alone, if its residues can form solids, and its carbon graphite, with no barrier": [0.19, 5.4, 92, 1300, 13000, 49000, 76000], "still_changing_in_the_last_cycle": "125 to 350 °C", "earlier_cycles_that_did_grow_where_the_last_doesn't,_if_ten_or_more": {"100 °C": 44, "125 °C": 78}, "C left in broken ligands by its first dose": [5.2, 8.7, 12, 13, 12, 12, 13], "at_125_°C_where_the_cycles_give_no_growth": {"left_on_each_nm2": {"Si*": 18, "C2*": 5.2, "N*": 4.2}, "most_limiting_step": "Mo(CH3NCH2)(N(CH3)2)* → Mo(N(CH3)2)* + CH3NCH2*, in the dose and purge of Mo(N(CH3)2)4. Its barrier on the bare face is 1.20 eV. Made ten times faster both ways, it raises the growth a few cycles later from 0.14 to 0.23, the most of 20 tried that pile up no residue. Over the last 20 of 200 more cycles the mean growth is 0.18 with that haste, and 0.11 without."}}, "r²SCAN+rVV10": {"outcomes": {"50 to 175 °C": "no growth of Mo3Si, with solid Si3N4 favoured", "200 °C": "unlimited growth, off the film's composition, with solid Si3N4 favoured", "225 °C": "unlimited growth, off the film's composition, with solid SiC favoured", "250 to 275 °C": "unlimited growth, off the film's composition, with solid SiC favoured; the precursor by itself deposits more if its residues can form MoC", "300 to 450 °C": "unlimited growth, off the film's composition, with solid SiC favoured; the precursor by itself deposits more if its residues can form Mo2C", "475 to 650 °C": "unlimited growth, off the film's composition, with solid SiC favoured; the precursor by itself deposits more if its residues can form MoC"}, "°C": [100, 150, 200, 250, 300, 350, 400], "Mo in a cycle": [0.056, 0.062, 0.51, 0.97, 1.8, 1.5, 0.69], "Si in a cycle": [0.11, 0.12, 1.0, 1.9, 3.6, 3.1, 1.4], "Mo from the precursor alone, with no sink for its carbon": [0.025, 0.061, 0.41, 0.51, 1.2, 0.71, 0.5], "the same if its residues can form solids": [0.026, 0.078, 0.41, 1.0, 3.9, 15, 30], "Mo from the precursor alone, if its residues can form solids, and its carbon graphite, with no barrier": [0.059, 0.014, 34, 490, 5200, 36000, 100000], "still_changing_in_the_last_cycle": "125 to 250 and 325 to 550 °C", "earlier_cycles_that_did_grow_where_the_last_doesn't,_if_ten_or_more": {"125 °C": 10, "150 °C": 12, "175 °C": 65}, "C left in broken ligands by its first dose": [4.7, 8.5, 9.0, 13, 14, 13, 12], "at_175_°C_where_the_cycles_give_no_growth": {"left_on_each_nm2": {"Si*": 18, "C2*": 5.5, "N*": 4.0}, "most_limiting_step": "Mo(CH3NCH2)(N(CH3)2)* → Mo(N(CH3)2)* + CH3NCH2*, in the dose and purge of Mo(N(CH3)2)4. Its barrier on the bare face is 1.23 eV. Made ten times faster both ways, it raises the growth a few cycles later from 0.12 to 0.25, the most of 20 tried that pile up no residue. Over the last 20 of 200 more cycles the mean growth is 0.12 with that haste, and 0.059 without."}}, "optB88-vdW": {"outcomes": {"50 to 150 °C": "no growth of Mo3Si, with solid Si3N4 favoured", "175 to 200 °C": "unlimited growth, off the film's composition, with solid Si3N4 favoured", "225 °C": "growth, off the film's composition, with solid C favoured; the deposit rises steeply with a longer dose of Mo(N(CH3)2)4, to several layers", "250 °C": "unlimited growth, off the film's composition, with solid C favoured; the precursor by itself deposits more if its residues can form MoC", "275 to 300 °C": "unlimited growth, off the film's composition, with solid SiC favoured; the precursor by itself deposits more if its residues can form Mo2C", "325 to 400 °C": "unlimited growth, off the film's composition, with solid C favoured; the precursor by itself deposits more if its residues can form Mo2C", "425 to 650 °C": "unlimited growth, off the film's composition, with solid C favoured; the precursor by itself deposits more if its residues can form MoC"}, "°C": [100, 150, 200, 250, 300, 350, 400], "Mo in a cycle": [0.053, 0.11, 4.4, 2.3, 1.8, 2.8, 4.7], "Si in a cycle": [0.11, 0.23, 8.9, 4.6, 3.7, 5.6, 9.4], "Mo from the precursor alone, with no sink for its carbon": [0.085, 0.082, 1.3, 1.2, 0.95, 1.2, 1.9], "the same if its residues can form solids": [0.087, 0.1, 1.4, 2.0, 7.5, 23, 78], "Mo from the precursor alone, if its residues can form solids, and its carbon graphite, with no barrier": [0.23, 8.9, 160, 1500, 7600, 33000, 120000], "atoms a nm² in a cycle with longer doses of Mo(N(CH3)2)4": {"225 °C": {"times as long": [1, 10, 100], "Mo": [7.6, 34, 160], "Si": [15, 68, 320]}}, "still_changing_in_the_last_cycle": "100 to 175 °C", "earlier_cycles_that_did_grow_where_the_last_doesn't,_if_ten_or_more": {"100 °C": 26, "125 °C": 13, "150 °C": 72}, "C left in broken ligands by its first dose": [4.8, 8.2, 10, 15, 14, 14, 14], "at_150_°C_where_the_cycles_give_no_growth": {"left_on_each_nm2": {"Si*": 18, "C2*": 5.6, "N*": 4.1}, "most_limiting_step": "Mo(CH3NCH2)(N(CH3)2)* → Mo(N(CH3)2)* + CH3NCH2*, in the dose and purge of Mo(N(CH3)2)4. Its barrier on the bare face is 1.17 eV. Made ten times faster both ways, it raises the growth a few cycles later from 0.11 to 0.39, the most of 20 tried that pile up no residue. Over the last 20 of 200 more cycles the mean growth is 0.21 with that haste, and 0.04 without."}}, "RPBE": {"outcomes": {"50 to 650 °C": "no growth of Mo3Si"}, "°C": [100, 150, 200, 250, 300, 350, 400], "Mo in a cycle": [0, 0, 0, 0, 0, 0, 0], "Si in a cycle": [0, 0, 0, 0, 0, 0, 0], "Mo from the precursor alone, with no sink for its carbon": [0, 0, 0, 0, 0, 0, 0], "Mo from the precursor alone, if its residues can form solids, and its carbon graphite, with no barrier": [0, 0, 0, 0, 0, 0, 0], "C left in broken ligands by its first dose": [0, 0, 0, 0, 0, 0, 0], "at_400_°C_where_the_cycles_give_no_growth": {"left_on_each_nm2": {"Si*": 18}, "most_limiting_step": "Mo(N(CH3)2)4* → Mo(N(CH3)2)3* + N(CH3)2*, in the dose and purge of Mo(N(CH3)2)4. Its barrier on the bare face is 0.52 eV. Made ten times faster both ways, it raises the growth a few cycles later from 0.00078 to 0.0078, the most of 17 tried that pile up no residue. Over the last 20 of 200 more cycles the mean growth is 0.0078 with that haste, and 0.00078 without."}}, "rev-vdW-DF2, if every adsorbate crowds every other": {"50 °C": "no growth of Mo3Si, with solid C favoured", "75 to 100 °C": "no growth of Mo3Si", "125 °C": "no growth of Mo3Si, with solid Si3N4 favoured; the precursor by itself deposits more if its residues can form MoN", "150 °C": "no growth of Mo3Si, with solid Si3N4 favoured; the precursor by itself deposits more if its residues can form Mo2N", "175 °C": "no growth of Mo3Si, with solid Si3N4 favoured", "200 °C": "no growth of Mo3Si", "225 to 275 °C": "no growth of Mo3Si; the precursor by itself deposits more if its residues can form MoC", "300 to 400 °C": "no growth of Mo3Si; the precursor by itself deposits more if its residues can form Mo2C", "425 °C": "no growth of Mo3Si; the precursor by itself deposits more if its residues can form MoC", "450 °C": "the equations couldn't be integrated", "475 to 650 °C": "no growth of Mo3Si; the precursor by itself deposits more if its residues can form MoC"}, "rev-vdW-DF2, if a metal atom can join or leave the film with one halogen, as at a kink": {"50 to 100 °C": "no growth of Mo3Si, with solid Si3N4 favoured", "125 °C": "no growth of Mo3Si, with solid Si3N4 favoured; the precursor by itself deposits more if its residues can form Mo2N", "150 to 175 °C": "unlimited growth, off the film's composition, with solid Si3N4 favoured", "200 °C": "unlimited growth, off the film's composition, with solid C favoured", "225 to 275 °C": "unlimited growth, off the film's composition, with solid C favoured; the precursor by itself deposits more if its residues can form MoC", "300 to 375 °C": "unlimited growth, off the film's composition, with solid C favoured; the precursor by itself deposits more if its residues can form Mo2C", "400 to 475 °C": "unlimited growth, off the film's composition, with solid C favoured; the precursor by itself deposits more if its residues can form MoC", "500 to 650 °C": "unlimited growth, off the film's composition, with solid SiC favoured; the precursor by itself deposits more if its residues can form MoC"}}, "one_simulated_cycle": {"about": "Cycle 100 of rev-vdW-DF2's simulation at 150 °C, on each nm². Only the largest amounts are given.", "doses": [{"dose": "Mo(N(CH3)2)4", "gases_given_off_less_taken_up": {"CH3NCH2(g)": 1.3, "H2(g)": 0.64, "Mo(N(CH3)2)4(g)": -0.32}, "left_after_its_purge": {"Si*": 17, "C2*": 5.3, "N*": 3.9}, "change_in_solids": {"MoSi2(s)": 0.32}}, {"dose": "SiH3Cl", "gases_given_off_less_taken_up": {"H2(g)": 1.9, "SiH3Cl(g)": -1.3, "SiCl2(g)": 0.64}, "left_after_its_purge": {"Si*": 18, "C2*": 5.3, "N*": 3.9}, "change_in_solids": {}}]}, "simulated_window_up_to_400_°C": {"rev-vdW-DF2": "none", "r²SCAN+rVV10": "none", "optB88-vdW": "none", "RPBE": "none", "agreement": "No functional has one.", "rev-vdW-DF2, if every adsorbate crowds every other": "none", "rev-vdW-DF2, if a metal atom can join or leave the film with one halogen, as at a kink": "none"}}